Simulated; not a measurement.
{"material": "amorphous Hf₀.₆Sc₀.₄O₁.₈ on monolayer MoTe₂", "family": "amorphous insulators on monolayer channels", "design": {"channel": "MoTe2", "host": "Hf", "guest": "Sc", "share": 0.4, "nitrogen": 0}, "what": "one periodic stack of amorphous Hf₀.₆Sc₀.₄O₁.₈ and monolayer MoTe₂, with two interfaces", "formula": "Hf30Mo12Sc20H8O94Te24", "method": "A stack is periodic, with one perfect trigonal prismatic sheet of 12 formula units between the two faces of a film of the insulator. The film was melted and quenched alone by the learned potential PET-MAD, with every mass set to 25 u, and four hydrogens on each face, which extra anions balance (two H₂O in an oxide). Restraints kept it within 21 Å, the anions apart, and each hydrogen on an anion near its face. That potential, with D3's dispersion, laid the sheet on the film and set the stack's height. Then r²SCAN+rVV10 relaxed its atoms for up to about eight steps at Γ, and r²SCAN at one other k-point lined up the sheet and the film's middle by the potentials at their atoms. The insulator's edges are medians over 6 cells of the glass alone, which PET-MAD quenched and r²SCAN relaxed. They are from PBE0 with 1/ε∞ of exact exchange, in one snapshot of PET-MAD's zero-point and 300 K vibrations. The sheet is cut from the 2H crystal, as r²SCAN+rVV10 relaxes that. Its edges are the free sheet's in HSE06, each moved as spin–orbit coupling moves r²SCAN's. The code is our DFT code, but for the crystal, the spin–orbit shifts and the glass's ε∞, which are VASP's.", "check_against_measurements": {"summary": "This method failed its check, against 20 barriers for holes by photoemission on MoS₂ and WS₂ of one or more layers. A change of insulator was 1.31 eV off (root mean square), where 0.5 was allowed and predicting no change gives 1.28. The values were 1.0 eV off, and the worst, one each of TiO₂ and ZnO, 2.5 eV. Three changes of channel on silica were 0.95 eV off, against 0.57. Six conduction edges by internal photoemission were from 0.4 eV too low to 1.4 eV too high. These figures are from before hydrogen was tethered to the anions in the melt. The channel's gap, which the barrier for electrons subtracts, is unchecked, as are the density, the permittivity and the bonds.", "properties": {}}, "caveats": ["The barriers rest on the dipoles of the film's faces, which the potential and the assumed amount of hydrogen set, and the standard errors leave that out. The potential feels no long-range field, and nothing keeps a film unpolarised. So a stack's barriers are for the film's middle, between faces whose own can differ by 2 eV. An insulator that is grown on a sheet may meet it quite differently, and its screening of the sheet's gap isn't included.", "A stack has a gap if r²SCAN gives it over 0.3 eV at its one k-point. The others are averaged in, and the mean is unsound if they are the majority.", "By our own rule, a cell is partly crystallised if its cations' strongest Bragg peak is over half a perfect crystal's. Glassy ones have 0.15 to 0.4 of it, and some lie between.", "The hybrid's gaps of these glasses can miss those of real films by about 2 eV either way. Silica's is 9.9 eV against a measured 8.9 (Afanas'ev and Stesmans, 2000).", "The quick quench leaves defects in some films, such as molecules of water, or silicon with under four anions."], "this_stack": {"electron_barrier_ev": 2.219, "hole_barrier_ev": 2.482, "r2scan_gap_at_one_k_point_ev": 1.535}, "mean_of_all_stacks": {"electron_barrier_ev": 2.076, "hole_barrier_ev": 2.625, "percent_with_a_gap": 100.0}, "partly_crystallised": false, "strongest_bragg_peak_of_the_cations": 0.204, "closest_pair_across_without_hydrogen": {"atoms": "Te–O", "angstrom": 3.19}, "hydrogens_on_no_anion": 0, "oxygens_with_two_or_more_hydrogens": 0, "quench_ps": 13.8, "structure_from_learned_potential": {"lattice_angstrom": [[12.271, 0.0, 0.0], [-6.135, 10.627, 0.0], [0.0, 0.0, 25.003]], "sites_fractional": [["Mo", 0.1593, 0.6674, 0.0801], ["Te", 0.8265, 0.3339, 0.0072], ["Te", 0.826, 0.3336, 0.1513], ["Mo", 0.3247, 0.9992, 0.079], ["Te", 0.9931, 0.6669, 0.0078], ["Te", 0.9919, 0.6673, 0.1514], ["Mo", 0.1588, 0.1671, 0.0783], ["Te", 0.8264, 0.8335, 0.0071], ["Te", 0.8255, 0.8338, 0.1503], ["Mo", 0.3259, 0.4999, 0.0786], ["Te", 0.9925, 0.1676, 0.0063], ["Te", 0.9928, 0.167, 0.1507], ["Mo", 0.4929, 0.8338, 0.0791], ["Te", 0.1584, 0.5013, 0.0081], ["Te", 0.1598, 0.4995, 0.1508], ["Mo", 0.493, 0.3336, 0.0787], ["Te", 0.1591, 0.9996, 0.0068], ["Te", 0.1586, 0.0015, 0.1514], ["Mo", 0.6595, 0.6666, 0.0785], ["Te", 0.3267, 0.3334, 0.0069], ["Te", 0.3255, 0.3335, 0.1495], ["Mo", 0.8265, 0.0009, 0.0787], ["Te", 0.4924, 0.6666, 0.0069], ["Te", 0.4927, 0.6663, 0.1506], ["Mo", 0.6607, 0.1667, 0.0788], ["Te", 0.3252, 0.8324, 0.0073], ["Te", 0.3266, 0.8342, 0.1511], ["Mo", 0.8261, 0.5004, 0.0793], ["Te", 0.4926, 0.1658, 0.0072], ["Te", 0.4932, 0.1654, 0.1495], ["Mo", 0.9929, 0.8342, 0.0792], ["Te", 0.6599, 0.4999, 0.0069], ["Te", 0.6588, 0.4999, 0.1508], ["Mo", 0.9922, 0.3332, 0.0794], ["Te", 0.6592, 0.9994, 0.0069], ["Te", 0.6607, 0.0005, 0.1509], ["O", 0.0101, 0.0702, 0.4813], ["O", 0.3507, 0.2757, 0.4756], ["O", 0.009, 0.5802, 0.3692], ["Hf", 0.0615, 0.0853, 0.2993], ["O", 0.1591, 0.8068, 0.4609], ["O", 0.0403, 0.2203, 0.6032], ["O", 0.1293, 0.0624, 0.7745], ["O", 0.8653, 0.9128, 0.6492], ["O", 0.3692, 0.0281, 0.4493], ["O", 0.7534, 0.118, 0.6622], ["Hf", 0.072, 0.8718, 0.7264], ["Hf", 0.104, 0.922, 0.4956], ["O", 0.5887, 0.2769, 0.4538], ["O", 0.1693, 0.0403, 0.4241], ["Hf", 0.7504, 0.2903, 0.7612], ["O", 0.4724, 0.3145, 0.2507], ["O", 0.6779, 0.3544, 0.815], ["O", 0.4885, 0.3064, 0.5599], ["Hf", 0.252, 0.0106, 0.6205], ["O", 0.8598, 0.5996, 0.4295], ["O", 0.3725, 0.515, 0.4491], ["Hf", 0.4358, 0.1728, 0.4997], ["O", 0.6371, 0.341, 0.7141], ["O", 0.5393, 0.9344, 0.6331], ["O", 0.1525, 0.8323, 0.3534], ["O", 0.2996, 0.2191, 0.6367], ["Hf", 0.2898, 0.0055, 0.3712], ["O", 0.3581, 0.8573, 0.5407], ["Hf", 0.7634, 0.6795, 0.4556], ["O", 0.1519, 0.0327, 0.6817], ["Hf", 0.211, 0.2162, 0.7165], ["O", 0.743, 0.9244, 0.7342], ["O", 0.6971, 0.5792, 0.7431], ["Sc", 0.7175, 0.2187, 0.4863], ["O", 0.4797, 0.4447, 0.8344], ["O", 0.8809, 0.4538, 0.7119], ["Hf", 0.2715, 0.7573, 0.7881], ["Sc", 0.1641, 0.2081, 0.4408], ["O", 0.6934, 0.6008, 0.5284], ["O", 0.6356, 0.11, 0.756], ["Sc", 0.9671, 0.7407, 0.3682], ["O", 0.5552, 0.1172, 0.5324], ["O", 0.7263, 0.6921, 0.6331], ["O", 0.1583, 0.8552, 0.5614], ["O", 0.2539, 0.5797, 0.3599], ["O", 0.9102, 0.8585, 0.7599], ["Hf", 0.8977, 0.0903, 0.6465], ["Sc", 0.411, 0.6595, 0.4032], ["Hf", 0.3528, 0.2906, 0.3084], ["O", 0.8658, 0.617, 0.3032], ["O", 0.4395, 0.0966, 0.6351], ["O", 0.6197, 0.5294, 0.4198], ["Hf", 0.0458, 0.4337, 0.7195], ["Sc", 0.1831, 0.4662, 0.4819], ["O", 0.1856, 0.277, 0.2832], ["O", 0.7666, 0.8393, 0.4838], ["O", 0.2857, 0.7558, 0.8662], ["O", 0.957, 0.8262, 0.4429], ["O", 0.0729, 0.333, 0.4218], ["O", 0.5515, 0.6645, 0.7022], ["Sc", 0.9387, 0.9645, 0.4115], ["O", 0.1791, 0.8461, 0.7766], ["Sc", 0.881, 0.4418, 0.3298], ["O", 0.8967, 0.0085, 0.2646], ["Sc", 0.2194, 0.4771, 0.614], ["Hf", 0.4612, 0.7984, 0.5808], ["O", 0.9242, 0.3103, 0.7709], ["O", 0.6036, 0.0642, 0.429], ["O", 0.3678, 0.4517, 0.5937], ["O", 0.3498, 0.5979, 0.7981], ["Hf", 0.5663, 0.9771, 0.3529], ["O", 0.2516, 0.5915, 0.5482], ["O", 0.3283, 0.7184, 0.4557], ["O", 0.2364, 0.4249, 0.9007], ["O", 0.1056, 0.5745, 0.46], ["O", 0.2132, 0.3059, 0.7842], ["Sc", 0.4853, 0.2773, 0.6586], ["O", 0.4394, 0.2524, 0.3731], ["Hf", 0.4403, 0.9084, 0.4642], ["O", 0.8391, 0.0163, 0.5661], ["O", 0.6045, 0.875, 0.2969], ["Sc", 0.1917, 0.702, 0.3934], ["Sc", 0.3716, 0.6291, 0.72], ["O", 0.4769, 0.4771, 0.336], ["Sc", 0.2998, 0.2832, 0.5608], ["O", 0.0152, 0.1552, 0.7105], ["Sc", 0.7028, 0.9495, 0.4593], ["O", 0.7157, 0.1559, 0.3391], ["Hf", 0.774, 0.5212, 0.6834], ["Hf", 0.761, 0.7716, 0.7087], ["Hf", 0.7893, 0.8314, 0.5719], ["O", 0.5531, 0.8399, 0.4095], ["O", 0.0237, 0.1424, 0.3681], ["O", 0.0317, 0.4339, 0.6382], ["O", 0.0273, 0.6036, 0.5614], ["O", 0.1628, 0.6045, 0.7453], ["Hf", 0.6711, 0.4459, 0.562], ["O", 0.6945, 0.3967, 0.3339], ["Hf", 0.44, 0.4074, 0.418], ["O", 0.766, 0.7382, 0.3746], ["O", 0.9731, 0.9114, 0.3375], ["Hf", 0.3196, 0.442, 0.831], ["O", 0.3742, 0.8747, 0.3793], ["O", 0.8342, 0.145, 0.4634], ["Sc", 0.9229, 0.4914, 0.4518], ["O", 0.9459, 0.8275, 0.5524], ["O", 0.0027, 0.3778, 0.5238], ["Hf", 0.9034, 0.4102, 0.582], ["O", 0.4772, 0.0807, 0.3357], ["O", 0.9112, 0.0751, 0.8443], ["O", 0.4236, 0.8166, 0.7411], ["Hf", 0.6301, 0.1266, 0.6074], ["O", 0.9721, 0.339, 0.3255], ["O", 0.5718, 0.9032, 0.5145], ["O", 0.1676, 0.3007, 0.5139], ["O", 0.1512, 0.8382, 0.6587], ["O", 0.2678, 0.3205, 0.3791], ["Sc", 0.1534, 0.3876, 0.3477], ["Sc", 0.9257, 0.0296, 0.7733], ["Hf", 0.5723, 0.4119, 0.7783], ["Hf", 0.5305, 0.5952, 0.6277], ["O", 0.4099, 0.3009, 0.7307], ["Hf", 0.967, 0.1899, 0.5282], ["O", 0.6939, 0.3124, 0.6157], ["Sc", 0.0001, 0.7308, 0.6068], ["Hf", 0.1851, 0.7085, 0.5213], ["O", 0.9177, 0.7126, 0.6882], ["O", 0.7892, 0.9908, 0.38], ["O", 0.2186, 0.4387, 0.6944], ["O", 0.5871, 0.7375, 0.5749], ["Sc", 0.6692, 0.5605, 0.3367], ["O", 0.7909, 0.4087, 0.5153], ["Hf", 0.6061, 0.2405, 0.3755], ["O", 0.6912, 0.6906, 0.2751], ["O", 0.3795, 0.6521, 0.6368], ["O", 0.2364, 0.0933, 0.312], ["O", 0.8179, 0.3288, 0.4092], ["O", 0.7974, 0.21, 0.5611], ["Sc", 0.6049, 0.9636, 0.7166], ["O", 0.2516, 0.085, 0.5432], ["Sc", 0.7794, 0.8678, 0.3119], ["Hf", 0.8794, 0.1974, 0.382], ["O", 0.5935, 0.4633, 0.6367], ["O", 0.8371, 0.5437, 0.6069], ["H", 0.5203, 0.2731, 0.2456], ["H", 0.8651, 0.6517, 0.2687], ["H", 0.63, 0.6662, 0.2469], ["H", 0.58, 0.8647, 0.2598], ["H", 0.1577, 0.085, 0.8107], ["H", 0.9148, 0.1533, 0.8525], ["H", 0.1507, 0.4061, 0.9031], ["H", 0.3196, 0.7093, 0.8833]]}, "structure_after_r2scan": {"lattice_angstrom": [[12.271, 0.0, 0.0], [-6.135, 10.627, 0.0], [0.0, 0.0, 25.003]], "sites_fractional": [["Mo", 0.1766, 0.7077, 0.0846], ["Te", 0.8416, 0.373, 0.0124], ["Te", 0.8429, 0.3754, 0.157], ["Mo", 0.3405, 0.0394, 0.0852], ["Te", 0.0097, 0.7074, 0.0122], ["Te", 0.0087, 0.708, 0.1556], ["Mo", 0.1759, 0.2079, 0.0839], ["Te", 0.8424, 0.874, 0.0108], ["Te", 0.8399, 0.8709, 0.1548], ["Mo", 0.3404, 0.5387, 0.0835], ["Te", 0.0087, 0.2077, 0.0123], ["Te", 0.0083, 0.2067, 0.1559], ["Mo", 0.5085, 0.875, 0.0842], ["Te", 0.1747, 0.5411, 0.0121], ["Te", 0.1759, 0.5401, 0.1564], ["Mo", 0.5097, 0.3742, 0.0844], ["Te", 0.1762, 0.0412, 0.0121], ["Te", 0.1725, 0.0408, 0.1566], ["Mo", 0.6758, 0.7059, 0.0824], ["Te", 0.3437, 0.3733, 0.0119], ["Te", 0.342, 0.374, 0.1557], ["Mo", 0.8417, 0.0394, 0.0838], ["Te", 0.5071, 0.7071, 0.0117], ["Te", 0.5087, 0.7058, 0.1544], ["Mo", 0.6767, 0.2071, 0.085], ["Te", 0.3418, 0.8748, 0.0124], ["Te", 0.3424, 0.8737, 0.1571], ["Mo", 0.842, 0.5401, 0.0838], ["Te", 0.5086, 0.2058, 0.0132], ["Te", 0.5092, 0.2071, 0.1562], ["Mo", 0.0083, 0.8745, 0.0835], ["Te", 0.6754, 0.5386, 0.0111], ["Te", 0.6767, 0.5416, 0.1553], ["Mo", 0.0086, 0.3746, 0.0845], ["Te", 0.6754, 0.0409, 0.0122], ["Te", 0.6767, 0.0399, 0.1563], ["O", 0.0109, 0.0573, 0.4835], ["O", 0.3478, 0.2668, 0.4766], ["O", 0.0008, 0.5692, 0.367], ["Hf", 0.0597, 0.0843, 0.2998], ["O", 0.1606, 0.8049, 0.4586], ["O", 0.0305, 0.1994, 0.6036], ["O", 0.1284, 0.0458, 0.7779], ["O", 0.8741, 0.8961, 0.6442], ["O", 0.366, 0.0251, 0.4458], ["O", 0.7488, 0.104, 0.6601], ["Hf", 0.0713, 0.846, 0.7258], ["Hf", 0.0962, 0.9135, 0.4938], ["O", 0.5838, 0.267, 0.4561], ["O", 0.1648, 0.0345, 0.4218], ["Hf", 0.7409, 0.2697, 0.7566], ["O", 0.5102, 0.3878, 0.2679], ["O", 0.6718, 0.3355, 0.8113], ["O", 0.4805, 0.2913, 0.5614], ["Hf", 0.2476, 0.9917, 0.6195], ["O", 0.866, 0.5969, 0.4324], ["O", 0.3675, 0.5121, 0.4528], ["Hf", 0.4301, 0.1589, 0.5008], ["O", 0.6288, 0.3232, 0.7108], ["O", 0.5344, 0.9183, 0.6278], ["O", 0.1425, 0.8231, 0.3505], ["O", 0.2891, 0.1976, 0.6366], ["Hf", 0.2796, 0.9942, 0.37], ["O", 0.3522, 0.8536, 0.5381], ["Hf", 0.7617, 0.6694, 0.4533], ["O", 0.1552, 0.0089, 0.6846], ["Hf", 0.2097, 0.1885, 0.7179], ["O", 0.7522, 0.919, 0.7256], ["O", 0.6919, 0.5616, 0.7401], ["Sc", 0.7131, 0.2042, 0.4848], ["O", 0.4709, 0.4347, 0.8279], ["O", 0.8696, 0.4324, 0.7071], ["Hf", 0.268, 0.7367, 0.7902], ["Sc", 0.1621, 0.2008, 0.4415], ["O", 0.6778, 0.5798, 0.5242], ["O", 0.6227, 0.0893, 0.7513], ["Sc", 0.9569, 0.7309, 0.3647], ["O", 0.5507, 0.1012, 0.5301], ["O", 0.7249, 0.6789, 0.6284], ["O", 0.1465, 0.8432, 0.56], ["O", 0.2435, 0.5693, 0.3578], ["O", 0.9109, 0.8422, 0.7569], ["Hf", 0.8913, 0.0681, 0.6478], ["Sc", 0.4081, 0.6398, 0.3947], ["Hf", 0.3494, 0.296, 0.3128], ["O", 0.8602, 0.6107, 0.298], ["O", 0.4347, 0.0801, 0.6322], ["O", 0.6227, 0.5163, 0.4169], ["Hf", 0.038, 0.4269, 0.7199], ["Sc", 0.1797, 0.4587, 0.4817], ["O", 0.1832, 0.2784, 0.2852], ["O", 0.7616, 0.8303, 0.4798], ["O", 0.2857, 0.7482, 0.8682], ["O", 0.9548, 0.8207, 0.439], ["O", 0.0691, 0.3298, 0.4225], ["O", 0.5586, 0.6574, 0.6994], ["Sc", 0.9367, 0.9604, 0.4112], ["O", 0.1855, 0.836, 0.7764], ["Sc", 0.8802, 0.44, 0.3217], ["O", 0.8961, 0.015, 0.2662], ["Sc", 0.2204, 0.4792, 0.6156], ["Hf", 0.4512, 0.7805, 0.5742], ["O", 0.9145, 0.2898, 0.7665], ["O", 0.5964, 0.0477, 0.4266], ["O", 0.3595, 0.4372, 0.5957], ["O", 0.336, 0.5874, 0.7965], ["Hf", 0.554, 0.9709, 0.3484], ["O", 0.2609, 0.5996, 0.5486], ["O", 0.323, 0.7096, 0.4503], ["O", 0.2265, 0.4004, 0.8981], ["O", 0.1003, 0.5665, 0.46], ["O", 0.2098, 0.2973, 0.7785], ["Sc", 0.4805, 0.2622, 0.6548], ["O", 0.4531, 0.2745, 0.3723], ["Hf", 0.4283, 0.8967, 0.4603], ["O", 0.8291, 0.0018, 0.5667], ["O", 0.614, 0.8924, 0.2897], ["Sc", 0.186, 0.6921, 0.3911], ["Sc", 0.3836, 0.6256, 0.7185], ["O", 0.4629, 0.5079, 0.348], ["Sc", 0.2906, 0.2687, 0.5616], ["O", 0.0166, 0.1316, 0.7094], ["Sc", 0.6888, 0.9313, 0.452], ["O", 0.7072, 0.147, 0.3379], ["Hf", 0.7643, 0.5022, 0.6797], ["Hf", 0.7653, 0.7587, 0.7041], ["Hf", 0.7833, 0.8194, 0.5678], ["O", 0.5449, 0.8249, 0.3979], ["O", 0.0233, 0.1404, 0.3693], ["O", 0.0305, 0.4253, 0.6372], ["O", 0.0271, 0.5929, 0.5627], ["O", 0.1274, 0.5878, 0.7561], ["Hf", 0.6657, 0.4297, 0.5579], ["O", 0.7002, 0.3936, 0.3339], ["Hf", 0.4404, 0.4096, 0.4231], ["O", 0.7649, 0.7256, 0.3719], ["O", 0.97, 0.9093, 0.3358], ["Hf", 0.3094, 0.4299, 0.8278], ["O", 0.3634, 0.8695, 0.3758], ["O", 0.8287, 0.1277, 0.4621], ["Sc", 0.9179, 0.4777, 0.4485], ["O", 0.9311, 0.8028, 0.5451], ["O", 0.0043, 0.3683, 0.5257], ["Hf", 0.9014, 0.399, 0.5815], ["O", 0.4701, 0.0822, 0.3366], ["O", 0.8997, 0.0411, 0.8453], ["O", 0.4182, 0.8004, 0.7389], ["Hf", 0.6265, 0.1113, 0.6051], ["O", 0.9644, 0.3297, 0.3249], ["O", 0.5569, 0.8782, 0.5074], ["O", 0.1632, 0.2907, 0.5139], ["O", 0.1466, 0.8152, 0.6564], ["O", 0.2675, 0.3166, 0.3814], ["Sc", 0.1447, 0.3794, 0.3476], ["Sc", 0.9275, 0.0121, 0.7733], ["Hf", 0.5671, 0.3952, 0.7758], ["Hf", 0.5294, 0.5847, 0.624], ["O", 0.4058, 0.2802, 0.7292], ["Hf", 0.9601, 0.176, 0.529], ["O", 0.6853, 0.297, 0.6133], ["Sc", 0.9895, 0.7153, 0.6045], ["Hf", 0.1792, 0.7026, 0.5196], ["O", 0.9116, 0.6924, 0.6857], ["O", 0.7892, 0.9826, 0.378], ["O", 0.2194, 0.4578, 0.6954], ["O", 0.584, 0.7258, 0.571], ["Sc", 0.65, 0.549, 0.3319], ["O", 0.7907, 0.3963, 0.5136], ["Hf", 0.6044, 0.2392, 0.3761], ["O", 0.678, 0.6894, 0.2753], ["O", 0.3872, 0.6453, 0.6356], ["O", 0.2436, 0.1014, 0.3121], ["O", 0.8062, 0.3097, 0.411], ["O", 0.7944, 0.1986, 0.559], ["Sc", 0.6001, 0.9468, 0.7116], ["O", 0.2473, 0.0718, 0.5426], ["Sc", 0.7768, 0.8662, 0.3111], ["Hf", 0.8703, 0.1873, 0.3803], ["O", 0.5888, 0.4502, 0.6343], ["O", 0.8288, 0.5289, 0.603], ["H", 0.5517, 0.3442, 0.2544], ["H", 0.8656, 0.6494, 0.2638], ["H", 0.6116, 0.6702, 0.2498], ["H", 0.6352, 0.9335, 0.2551], ["H", 0.1593, 0.0645, 0.814], ["H", 0.9023, 0.1117, 0.8628], ["H", 0.1395, 0.3502, 0.908], ["H", 0.3137, 0.7034, 0.8906]]}, "definitions": "The barrier for holes is the channel's valence edge less the insulator's, and that for electrons is the insulator's conduction edge less the channel's. By our own rule, the glass's valence edge passes over one filled level for every 20 anions, which in oxides usually puts it 0.2 to 0.7 eV under the highest, and with nitrogen can put it further. Its conduction edge passes over up to as many empty levels that are spread over fewer than ten atoms.", "run_times": ["r²SCAN and HSE06 on the channel in our DFT code, 2 runs (3 to 12 atoms): 17 to 235 s each on 16 vCPUs (AMD EPYC, Intel Xeon).", "melt, quench and vibrations of the glass with PET-MAD, 6 runs (98 atoms): 1,134 to 1,281 s each on 4 vCPUs (Intel Xeon).", "r²SCAN relaxation of the glass in our DFT code, 6 runs (98 atoms): 154 to 332 s each on 16 vCPUs (AMD EPYC, Intel Xeon).", "levels of the glass in our DFT code, once with HSE06 and twice with dielectric-dependent PBE0, 6 runs (98 atoms): 350 to 711 s each on 16 vCPUs (AMD EPYC, Intel Xeon).", "melt and quench of the film with PET-MAD, 16 runs (152 atoms): 2,460 to 2,853 s each on 4 vCPUs (AMD EPYC).", "relaxation of the sheet on the film with PET-MAD and D3, 16 runs (188 atoms): 469 to 1,089 s each on 4 vCPUs (AMD EPYC).", "r²SCAN+rVV10 relaxation of the stack in our DFT code, 16 runs (188 atoms): 131 to 362 s each on 16 vCPUs (AMD EPYC, Intel Xeon)."]}